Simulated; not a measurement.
{"formula": "Cs2LaPuSe4", "space_group": "P2/m", "property": "band gap", "method": {"name": "HSE06, without phonons or spin–orbit coupling", "program": "dft", "known_error": "We have no test on such magnets, and in our tests on four magnetic dioxides of actinides HSE06 missed the measured gap by 0.3 eV on average."}, "notes": ["The least direct gap is taken within one spin.", "Spin–orbit coupling, which is left out, splits a partly filled f shell, and may change this gap markedly.", "Coordinates of k are in the reciprocal axes of the conventional cell.", "The remaining notes are on the crystal's structure and ground state.", "A partly filled 5f shell has several states in r²SCAN, and a calculation can end in one that is up to 0.1 eV per atom above the lowest, with another gap and another ranking of the magnetic orders.", "r²SCAN puts the filled 5f levels of plutonium too high and the empty ones too low, so the real gap may be much wider than r²SCAN's.", "r²SCAN+rVV10 can choose the wrong magnetic order, or give one to a crystal that really has none."], "caution": "The crystal's structure or ground state is in some doubt; see the notes after the results.", "values": {"band_gap_eV": 2.05, "gap_type": "indirect, but nearly direct", "valence_top_at": "Γ", "conduction_bottom_at": "zone-boundary point k = (0.5, 0.5, −0.5)", "least_direct_gap_eV": 2.08, "least_direct_gap_at": "Γ", "band_gap_with_spin_orbit_eV": null}, "structure": {"cell": {"a": 7.591, "b": 4.413, "c": 8.681, "beta": 107.05}, "sites": [["Cs", "1a", 0, 0, 0], ["Cs", "1e", 0.5, 0.5, 0], ["La", "1f", 0, 0.5, 0.5], ["Pu", "1g", 0.5, 0, 0.5], ["Se", "2m", 0.2366, 0, 0.6923], ["Se", "2n", 0.2772, 0.5, 0.3112]], "relaxed_in": "r²SCAN+rVV10", "starting_structure": "a calculated one from the Alexandria database"}, "ground_state": {"method": "r²SCAN+rVV10", "program": "dft", "energy_above_hull_meV_per_atom": 4, "band_gap_eV": 0.73, "band_gap_with_spin_orbit_eV": 0.62, "magnetic_order": "ferromagnetic", "kind_of_order_is_decided_in_this_method": false}, "notes_on_the_results": {"notes": ["Both edges belong to the majority spin.", "HSE06 with spin–orbit coupling isn't set up here for magnets. The change that the coupling makes in r²SCAN+rVV10 would leave a gap of 1.94 eV, but what it does to this partly filled shell there needn't hold in HSE06.", "The remaining notes are on the crystal's structure and ground state.", "The ground state's moments on plutonium are the spins alone, without the orbital moments that spin–orbit coupling brings. The real moments on plutonium, and their order, may be quite different, or they may vanish.", "The magnetic order is undecided, since the lowest states are too close to rank with confidence.", "The gap depends on the order: in r²SCAN+rVV10 and on the same k-points, another state, with opposed spins and no net moment, has a gap that is 0.06 eV wider."]}, "run_times": {"this_property": ["HSE06 single point with band energies, 2 runs (8 atoms, 45 k-points, bands at 8 k-points, spin-polarised): 7.3 to 8.7 min each on 16 vCPUs (Intel Xeon).", "PBEsol+U single point, 2 runs (8 atoms, 12 k-points, spin-polarised): 13 to 27 s each on 4 vCPUs (Intel Xeon).", "PBEsol+U search for the lowest filling of the orbitals (8 atoms, 12 k-points, spin-polarised, light settings): 81 s on 4 vCPUs (Intel Xeon).", "Together these used 4.4 vCPU-hours."]}}